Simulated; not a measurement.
{"material": "Hf0.5Zr0.5O2 with Ge on 6.25% of the cation sites, as a (111) film at +2% biaxial strain", "wanted": "its permittivity, stiffness and piezoelectric constants", "series": ["Hf0.5Zr0.5O2 with 2 X on cation sites, in a cell of 32 formula units, as a (111) film at +2% strain: the element X changes", "Hf0.5Zr0.5O2 with 2 Ge on cation sites, in a cell of 32 formula units, as a (111) film: the strain changes", "Fluorite oxides with 2 Ge on cation sites, in a cell of 32 formula units, as a (111) film at +2% strain: the host changes", "Hf0.5Zr0.5O2 with n Ge on cation sites, in a cell of 32 formula units, as a (111) film at +2% strain: the number n changes"], "method": "Plane-wave PAW DFT in our DFT code, at 0 K, in a neutral periodic cell of 32 formula units, Hf15Zr15Ge2O64, with a smooth cutoff centred at 570 eV (510 in HSE06). Structures were searched with the learned potential PET-MAD, and relaxed on the forces of r²SCAN+rVV10. The cations are in one fixed quasi-random arrangement. The search for the tetragonal phase leans against forms in which Hf and Zr lose their eighth bond, so such a form can lie lower. The film is a bulk cell with no surfaces, whose plane is held at this strain from the same composition's stress-free polar phase (positive is tensile). It can stretch and shear out of that plane. The other phases are clamped to that plane, each in the lowest of the orientations that fit it best. One that wasn't found may last in an orientation that fits less well. Values in r²SCAN, PBEsol and LDA are each relaxed again in that functional, on its own lattice. Gaps are between the last filled and the first empty level on four k-points that include Γ, after a search for lower electronic states, and HSE06's are on the r²SCAN+rVV10 structures. Optical permittivities and Born charges are by perturbation theory, on k-points that our DFT code refines. The ions' harmonic response, the stiffness and the Berry phases are by finite differences on the k-point (¼, ¼, ¼).", "definitions": "Permittivities are relative and at fixed strain, stiffnesses are at fixed field, and piezoelectric constants are the proper ones. All are those of one domain, with no part from moving walls, hopping defects or a change of phase. Axes 1, 2 and 3 are x, y and z, which lie along or near each cell's a, b and c. In the polar phase a is the long axis, and c points along the polarisation as counted from the fluorite structure. The tetragonal phase has a cell like the fluorite's, and its fourfold axis is that of its largest shift, which is usually a. d33f is along the normal of the film, with the plane across it clamped. A mean is a third of the trace. Stiffnesses are the slopes of the stress in the strained state, and C13 is that of σ3. The effective polar frequency is that at which one vibration with all the Born charges' strength would give the ions' part of the permittivity. The shifts are means along axis 3, for a field or a strain along it, and linearity is tested only there. Coordinations are Hoppe's effective ones.", "known_errors": ["Mean errors of r²SCAN+rVV10 against measurements at room temperature, with marks that were set beforehand: monoclinic and polar fluorites' static permittivity, 17% on 4 values (mark 25%); bulk yttria-stabilised zirconia's static permittivity, 21% on 4 values (mark 20%) and 44% on 1 change with doping, which misses; doped tetragonal and cubic films' static permittivity, 41% on 6 values (mark 25%), which misses; yttria-stabilised zirconia's optical permittivity, 9% on 1 value (mark 10%).", "For HfO2 and its alloys alone, the sizes were off by these amounts: static permittivity −31 to +145% (8 values).", "For ZrO2 and its alloys alone, the sizes were off by these amounts: static permittivity −11 to +27% (6 values); optical permittivity +9% (1 value).", "Laboratories differ by up to about half on these permittivities. Stiffnesses, piezoelectric constants, strained films and uncompensated vacancies weren't checked against measurements.", "Against denser k-meshes, in one or two doped cells, the semilocal permittivities, stiffnesses and e33 moved by 0.2% at most, and the shears' e by under 2%, but the one k-point splits tetragonal HfO2's two equal principal values by up to 6%.", "In 16 polar cells VASP, along our DFT code's patterns of shifts, differed on average by 2.9% in the ions' part of ε33, 3.7% in e33 and 0.6% in C33.", "In 3 doped hafnias, the standard deviation between two or three quasi-random arrangements was 0 to 2% in the monoclinic phase's mean static permittivity, 1 to 5% in the polar one's, 18 to 39% in the tetragonal one's and 7 to 43% in e33.", "In 5 doped zirconias, the standard deviation between two or three quasi-random arrangements was 0 to 1% in the monoclinic phase's mean static permittivity, 1 to 10% in the polar one's, 2 to 7% in the tetragonal one's and 3 to 32% in e33."], "doubts": ["Some of these results are doubtful; see the notes after them."], "phases": {"polar orthorhombic (Pca2₁)": {"mean_static_permittivity": {"r²SCAN+rVV10": 27.8, "r²SCAN": 32.0, "PBEsol": 29.1, "LDA": 26.7}, "static_permittivity_normal_to_the_film": {"r²SCAN+rVV10": 27.7, "r²SCAN": 30.4, "PBEsol": 28.8, "LDA": 26.9}, "static_permittivity_11_22_33": {"r²SCAN+rVV10": [19.9, 30.4, 33.2], "r²SCAN": [20.0, 33.0, 43.0], "PBEsol": [21.2, 32.2, 33.9], "LDA": [20.3, 29.3, 30.5]}, "mean_optical_permittivity": {"r²SCAN+rVV10": 4.82, "r²SCAN": 4.79, "PBEsol": 5.26, "LDA": 5.27}, "e33_C_per_m2": {"r²SCAN+rVV10": -2.32, "r²SCAN": -3.8, "PBEsol": -2.19, "LDA": -1.95}, "e31_C_per_m2": {"r²SCAN+rVV10": -3.59, "r²SCAN": -6.15, "PBEsol": -3.44, "LDA": -2.54}, "e32_C_per_m2": {"r²SCAN+rVV10": -2.26, "r²SCAN": -3.66, "PBEsol": -2.24, "LDA": -2.06}, "e15_C_per_m2": {"r²SCAN+rVV10": -0.63, "r²SCAN": -0.79, "PBEsol": -0.63, "LDA": -0.44}, "e24_C_per_m2": {"r²SCAN+rVV10": 0.75, "r²SCAN": 0.74, "PBEsol": 0.79, "LDA": 0.87}, "d33f_pm_per_V": {"r²SCAN+rVV10": -0.51, "r²SCAN": -0.52, "PBEsol": -0.15, "LDA": 0.35}, "C11_C22_C33_GPa": {"r²SCAN+rVV10": [222, 362, 362], "r²SCAN": [109, 325, 322], "PBEsol": [222, 346, 350], "LDA": [290, 371, 377]}, "C23_C13_C12_GPa": {"r²SCAN+rVV10": [117, 48, 82], "r²SCAN": [86, -16, 25], "PBEsol": [114, 55, 82], "LDA": [127, 88, 109]}, "C44_C55_C66_GPa": {"r²SCAN+rVV10": [79, 24, 87], "r²SCAN": [75, -68, 77], "PBEsol": [74, 24, 84], "LDA": [79, 47, 97]}, "gap_eV": {"r²SCAN+rVV10": 4.44, "r²SCAN": 4.49, "PBEsol": 3.79, "LDA": 3.79, "HSE06": 5.59}, "lattice_constants_A": {"r²SCAN+rVV10": [5.331, 5.051, 5.073], "r²SCAN": [5.354, 5.066, 5.085], "PBEsol": [5.319, 5.048, 5.066], "LDA": [5.265, 5.009, 5.025]}, "what_explains_them_in_r²SCAN+rVV10": {"angles_deg": [91.7, 91.4, 91.3], "volume_per_cation_site_A3": 34.12, "density_g_per_cm3": 7.93, "by_element": {"Ge": {"coordination": 5.6, "bond_A": 1.922, "bader_charge_e": 2.52, "mean_born_charge_e": 4.43, "shift_against_O_pm_per_MV_per_cm": 0.62, "shift_against_O_pm_per_percent_of_strain": -0.43}, "Hf": {"coordination": 6.3, "bond_A": 2.119, "bader_charge_e": 2.73, "mean_born_charge_e": 5.25, "shift_against_O_pm_per_MV_per_cm": 1.3, "shift_against_O_pm_per_percent_of_strain": -1.59}, "Zr": {"coordination": 6.4, "bond_A": 2.141, "bader_charge_e": 2.69, "mean_born_charge_e": 5.3, "shift_against_O_pm_per_MV_per_cm": 1.24, "shift_against_O_pm_per_percent_of_strain": -1.57}, "O": {"coordination": 3.1, "bond_A": 2.112, "bader_charge_e": -1.35, "mean_born_charge_e": -2.61}}, "mean_stress_in_the_plane_GPa": 4.8, "anions'_mean_polar_shift_A": 0.207, "effective_polar_frequency_per_cm": 270, "ions'_part_of_the_permittivity_33": {"linear": 28.3, "between fields of ±1 MV/cm": 28.5}, "with_the_ions_clamped": {"e33_C_per_m2": 0.52, "C33_GPa": 433}, "ions'_part_of_e33_C_per_m2": {"linear": -2.85, "between strains of ±0.5%": -2.86}}}, "tetragonal (P4₂/nmc)": {"orientation": "It has its fourfold axis at about 55° to the film's normal.", "mean_static_permittivity": {"r²SCAN+rVV10": 31.1, "r²SCAN": 31.8, "PBEsol": 32.6, "LDA": 31.3}, "static_permittivity_normal_to_the_film": {"r²SCAN+rVV10": 27.5, "r²SCAN": 28.5, "PBEsol": 28.9, "LDA": 27.1}, "static_permittivity's_principal_values": {"r²SCAN+rVV10": [19.5, 31.5, 42.4], "r²SCAN": [19.8, 32.4, 43.2], "PBEsol": [20.8, 33.1, 44.0], "LDA": [20.3, 31.6, 42.0]}, "mean_optical_permittivity": {"r²SCAN+rVV10": 4.82, "r²SCAN": 4.79, "PBEsol": 5.25, "LDA": 5.26}, "gap_eV": {"r²SCAN+rVV10": 4.7, "r²SCAN": 4.71, "PBEsol": 4.15, "LDA": 4.18, "HSE06": 5.87}, "lattice_constants_A": {"r²SCAN+rVV10": [5.234, 5.059, 5.118], "r²SCAN": [5.253, 5.069, 5.131], "PBEsol": [5.219, 5.053, 5.113], "LDA": [5.164, 5.016, 5.072]}, "share_of_Hf_and_Zr_with_eight_bonds_of_those_that_vacancies_allow": {"r²SCAN+rVV10": 0.37, "r²SCAN": 0.3, "PBEsol": 0.37, "LDA": 0.37}, "what_explains_them_in_r²SCAN+rVV10": {"angles_deg": [91.1, 92.1, 92.4], "volume_per_cation_site_A3": 33.82, "density_g_per_cm3": 8.002, "by_element": {"Ge": {"coordination": 4.0, "bond_A": 1.793, "bader_charge_e": 2.49, "mean_born_charge_e": 3.9, "shift_against_O_pm_per_MV_per_cm": 0.77}, "Hf": {"coordination": 6.2, "bond_A": 2.117, "bader_charge_e": 2.73, "mean_born_charge_e": 5.24, "shift_against_O_pm_per_MV_per_cm": 1.38}, "Zr": {"coordination": 6.6, "bond_A": 2.148, "bader_charge_e": 2.7, "mean_born_charge_e": 5.33, "shift_against_O_pm_per_MV_per_cm": 1.43}, "O": {"coordination": 3.0, "bond_A": 2.095, "bader_charge_e": -1.35, "mean_born_charge_e": -2.6}}, "mean_stress_in_the_plane_GPa": 2.5, "anions'_mean_tetragonal_shift_along_a_b_c_A": [0.33, 0.01, 0.06], "effective_polar_frequency_per_cm": 251, "ions'_part_of_the_permittivity_33": {"linear": 32.1, "between fields of ±1 MV/cm": 32.2}}}, "monoclinic (P2₁/c)": {"orientation": "It has its long axis (when stress-free) at about 55° to the film's normal, its twofold axis at about 55° to the film's normal and the normal within its obtuse angle.", "mean_static_permittivity": {"r²SCAN+rVV10": 19.8, "r²SCAN": 20.1, "PBEsol": 20.7, "LDA": 19.7}, "static_permittivity_normal_to_the_film": {"r²SCAN+rVV10": 20.2, "r²SCAN": 20.5, "PBEsol": 21.1, "LDA": 20.1}, "static_permittivity's_principal_values": {"r²SCAN+rVV10": [16.6, 20.8, 22.0], "r²SCAN": [16.6, 21.3, 22.5], "PBEsol": [17.1, 22.0, 23.1], "LDA": [16.5, 20.8, 21.8]}, "mean_optical_permittivity": {"r²SCAN+rVV10": 4.85, "r²SCAN": 4.81, "PBEsol": 5.27, "LDA": 5.28}, "gap_eV": {"r²SCAN+rVV10": 4.13, "r²SCAN": 4.14, "PBEsol": 3.49, "LDA": 3.53, "HSE06": 5.25}, "lattice_constants_A": {"r²SCAN+rVV10": [5.141, 5.284, 4.949], "r²SCAN": [5.168, 5.292, 4.963], "PBEsol": [5.133, 5.284, 4.94], "LDA": [5.078, 5.248, 4.9]}, "what_explains_them_in_r²SCAN+rVV10": {"angles_deg": [90.3, 95.2, 90.9], "volume_per_cation_site_A3": 33.47, "density_g_per_cm3": 8.086, "by_element": {"Ge": {"coordination": 5.7, "bond_A": 1.936, "bader_charge_e": 2.51, "mean_born_charge_e": 4.46, "shift_against_O_pm_per_MV_per_cm": 0.52}, "Hf": {"coordination": 6.7, "bond_A": 2.124, "bader_charge_e": 2.72, "mean_born_charge_e": 5.19, "shift_against_O_pm_per_MV_per_cm": 0.59}, "Zr": {"coordination": 6.6, "bond_A": 2.132, "bader_charge_e": 2.68, "mean_born_charge_e": 5.28, "shift_against_O_pm_per_MV_per_cm": 0.6}, "O": {"coordination": 3.3, "bond_A": 2.11, "bader_charge_e": -1.34, "mean_born_charge_e": -2.59}}, "mean_stress_in_the_plane_GPa": -1.6, "effective_polar_frequency_per_cm": 338, "ions'_part_of_the_permittivity_33": {"linear": 16.2, "between fields of ±1 MV/cm": 16.2}}}}, "changes": {"from": "Hf0.5Zr0.5O2 with Ge on 6.25% of the cation sites, as a (111) film at 0% biaxial strain", "the polar phase's static permittivity normal to the film": {"r²SCAN+rVV10": 2.7, "r²SCAN": 4.0, "PBEsol": 2.7, "LDA": 2.8, "methods_agree_on_the_sign": "yes"}, "the polar phase's e33, in C/m²": {"r²SCAN+rVV10": -0.47, "r²SCAN": -1.97, "PBEsol": -0.45, "LDA": -0.11, "methods_agree_on_the_sign": "yes"}, "the polar phase's d33 with its plane clamped, in pm/V": {"r²SCAN+rVV10": 3.4, "r²SCAN": 4.59, "PBEsol": 3.49, "LDA": 2.79, "methods_agree_on_the_sign": "yes"}, "the tetragonal phase's static permittivity normal to the film, with its fourfold axis at about 55° to the film's normal": {"r²SCAN+rVV10": -21.8, "r²SCAN": -14.3, "PBEsol": -17.8, "LDA": -11.1, "methods_agree_on_the_sign": "yes", "note": "In at least one method the other case's tetragonal cell is far from its pure phase."}}, "r²SCAN+rVV10_structure_of_the_polar_phase": {"cell_A": [[10.661, -0.135, -0.158], [-0.106, 10.101, -0.158], [-0.106, -0.135, 10.145]], "fractional_positions": {"Ge": "0.9654 0.0031 0.9911; 0.7786 0.5090 0.7381", "Hf": "0.9827 0.9865 0.4989; 0.0175 0.7593 0.2448; 0.9913 0.4923 0.5005; 0.0162 0.2468 0.7356; 0.7359 0.7588 0.4991; 0.7403 0.2659 0.5116; 0.5124 0.7479 0.7454; 0.5190 0.7515 0.2469; 0.4739 0.4868 0.0055; 0.4828 0.4944 0.5029; 0.5130 0.2546 0.7471; 0.2737 0.9937 0.2516; 0.2361 0.7571 0.0080; 0.2330 0.7599 0.5048; 0.2305 0.2480 0.0010", "Zr": "0.0129 0.7664 0.7579; 0.9769 0.4898 0.9951; 0.0144 0.2507 0.2455; 0.7627 0.9965 0.7505; 0.7681 0.9994 0.2452; 0.7369 0.7485 0.9946; 0.7707 0.4941 0.2580; 0.7271 0.2653 0.9996; 0.4898 0.9876 0.0017; 0.4883 0.9883 0.5022; 0.5191 0.2592 0.2564; 0.2690 0.9949 0.7564; 0.2587 0.4988 0.7519; 0.2620 0.4907 0.2528; 0.2409 0.2542 0.4996", "O": "0.8564 0.8685 0.8766; 0.8860 0.8586 0.6235; 0.8585 0.8587 0.3695; 0.9115 0.8787 0.1186; 0.9224 0.6022 0.8240; 0.8183 0.5931 0.5795; 0.9349 0.5982 0.3359; 0.8243 0.6044 0.0903; 0.8228 0.3922 0.8739; 0.8946 0.3680 0.6314; 0.8648 0.3577 0.3790; 0.8862 0.3573 0.1216; 0.9313 0.1013 0.8380; 0.8314 0.1057 0.5888; 0.9346 0.0937 0.3317; 0.8216 0.0952 0.0689; 0.6066 0.8801 0.8719; 0.6390 0.8945 0.6219; 0.6116 0.8899 0.3735; 0.6489 0.8827 0.1223; 0.6825 0.6397 0.8164; 0.5717 0.6606 0.5715; 0.6814 0.6544 0.3270; 0.5706 0.6518 0.0730; 0.5795 0.3655 0.8982; 0.6528 0.4004 0.6514; 0.6153 0.3921 0.3932; 0.6362 0.3948 0.1372; 0.6772 0.1524 0.8274; 0.5782 0.1613 0.5762; 0.6885 0.1592 0.3330; 0.5762 0.1488 0.0894; 0.3543 0.8591 0.8798; 0.3889 0.8586 0.6301; 0.3605 0.8586 0.3795; 0.4001 0.8601 0.1287; 0.4282 0.5950 0.8318; 0.3232 0.5988 0.5802; 0.4338 0.5920 0.3282; 0.3174 0.5948 0.0833; 0.3368 0.3674 0.8810; 0.3930 0.3629 0.6294; 0.3630 0.3606 0.3785; 0.3858 0.3520 0.1287; 0.4323 0.0979 0.8341; 0.3274 0.0961 0.5824; 0.4361 0.0964 0.3331; 0.3201 0.0892 0.0759; 0.0952 0.9003 0.9026; 0.1363 0.8931 0.6370; 0.1095 0.8878 0.3871; 0.1599 0.8670 0.1500; 0.1740 0.6608 0.8316; 0.0741 0.6553 0.5848; 0.1805 0.6520 0.3335; 0.0700 0.6483 0.0775; 0.0897 0.3851 0.8699; 0.1417 0.3879 0.6217; 0.1121 0.3891 0.3739; 0.1364 0.3794 0.1223; 0.1799 0.1573 0.8200; 0.0772 0.1508 0.5699; 0.1844 0.1551 0.3214; 0.0664 0.1329 0.0726"}}, "notes_on_the_results": {"doubts": ["The methods disagree widely on the polar phase's e33, in C/m²: from -3.8 to -1.95.", "In every method the tetragonal cell has distorted with the cell's own period, and only 30 to 37% of the Hf and Zr that could have eight bonds keep them. That can halve its permittivity."]}, "run_times": ["one phase's search with PET-MAD, and its r²SCAN+rVV10 relaxations in our DFT code, 3 runs (96 atoms): 207 to 269 s each on 4 vCPUs (AMD EPYC).", "one phase's search with PET-MAD, and its r²SCAN+rVV10 relaxations in our DFT code, 3 runs (96 atoms): 261 to 328 s each on 8 vCPUs (AMD EPYC).", "one phase's r²SCAN+rVV10 relaxations in our DFT code as a clamped film, with starts and steps from PET-MAD, 3 runs (96 atoms): 154 to 266 s each on 8 vCPUs (AMD EPYC).", "r²SCAN+rVV10 relaxations and responses to fields and strains, for 3 phases, in our DFT code (96 atoms): 8,347 s on 16 vCPUs (Intel Xeon).", "the phases relaxed again in r²SCAN, in our DFT code, with steps from PET-MAD (96 atoms): 1,026 s on 8 vCPUs (Intel Xeon).", "r²SCAN relaxations and responses to fields and strains, for 3 phases, in our DFT code (96 atoms): 1,627 s on 16 vCPUs (AMD EPYC 9R45).", "the phases relaxed again in PBEsol, in our DFT code, with steps from PET-MAD (96 atoms): 139 s on 8 vCPUs (AMD EPYC).", "PBEsol relaxations and responses to fields and strains, for 3 phases, in our DFT code (96 atoms): 1,782 s on 16 vCPUs (AMD EPYC).", "the phases relaxed again in LDA, in our DFT code, with steps from PET-MAD (96 atoms): 397 s on 8 vCPUs (Intel Xeon).", "LDA relaxations and responses to fields and strains, for 3 phases, in our DFT code (96 atoms): 983 s on 16 vCPUs (AMD EPYC 9R45).", "HSE06 single points in our DFT code, with a search for lower electronic states (96 atoms): 1,564 s on 16 vCPUs (Intel Xeon Platinum 8488C)."]}